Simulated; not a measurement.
{"property": "formation energy and charge levels of a defect in a 2D semiconductor or insulator", "host": "monolayer phosphorene (black phosphorus)", "formula": "P", "defect": "Al on a site of P", "symbol": "Al_P", "series": ["Atoms on a site of P, in monolayer phosphorene, with what is put in changing", "Monolayers with Al on the site of an atom, with the host changing"], "method": "Plane-wave PAW DFT in our DFT code, on a free-standing monolayer that repeats only in its plane, with no symmetry and no vibrations. r²SCAN+rVV10 made 77 rough relaxations in a cell of 48 sites at one k-point, from different sites, remade bonds, random moves and net spins, and from the lowest neutral shapes among 120 relaxations in the learned potential PET-MAD and in another. r²SCAN+rVV10 relaxed the lowest few at each charge in the main cell of 144 sites at Γ, and HSE06, which has no dispersion here, relaxed the lowest few of those, and each charge's shape at the next. r²SCAN+rVV10 also tried HSE06's lowest. rev-vdW-DF2 relaxed only r²SCAN+rVV10's lowest, or failing that HSE06's. Each of these three functionals has its own lattice, which is held. Forces were brought under 0.025 eV/Å. The charges from −2 to +2 were tried. The screened hybrid is a single point on HSE06's structure. It is r²SCAN with a share of exact exchange that follows the sheet's calculated screening, from 7% at short range to 100% at long range. Spin–orbit coupling is only in the values that name it, which are single points with any moment along the normal. Each listed charge's lowest state in the main cell was tested by our DFT code's search for lower electronic states. A charged cell is corrected to a lone defect by our own form of the dielectric-slab correction (after Komsa and others, Phys. Rev. X 4, 031044), with r²SCAN+rVV10's static polarisabilities and the far atoms' potentials.", "lab_check_and_known_error": "This kind missed its lab check for levels, sites and ionisation energies, and passed it for the type of doping. The levels were measured by tunnelling in Mo and W dichalcogenides on substrates, while these sheets are free, and are themselves uncertain by 0.1 to 0.35 eV. With spin–orbit shifts added, HSE06's one-electron levels missed 21 measured depths by 0.30 eV on average (14% of the gap, against a mark of 10%), mostly by being shallower, and ordered 87% of clearly different pairs rightly. Its charge transition levels missed 12 by 0.29 eV (15%), the screened hybrid's by 0.27 (14%), and both ordered only 55% rightly. HSE06 had the measured type of doping in 24 of 26 cases, and the site, shape or spin in 10 of 14, some of them measured on thicker crystals, and two hosts' ionisation energies missed by 3% on average. Before doubtful measurements were set aside those were 25 of 29, 10 of 15 and, for three hosts, 6%. No formation energy was checked against a measurement. In r²SCAN+rVV10, and mostly in Mo and W dichalcogenides, a cell about twice as large moved formation energies and levels by 0.02 eV on average (under 1% of the mean energy or gap), though a shallow carrier's can move by 0.2. In that functional VASP repeated 49 formation energies to 0.02 eV on average (0.7% of their mean size), and 99 levels to under 0.01 eV (0.3% of the gap). In 59 cases from across this kind, a search with three times the starts found an HSE06 state that was over 0.1 eV lower (4% of a typical gap) at 10 of 195 charges, by up to 0.85 eV, though at none in a Mo or W dichalcogenide.", "definitions": "A defect counts as named while its guests stay near their sites and no other atom leaves its own by most of a bond. Other defects of the same atoms, such as swaps, weren't searched in full. Charge transition levels are thermodynamic, between the lowest shapes and spins found at each charge, and include the weakly screened energy of charging a sheet in vacuum. Of the band gaps, only the screened hybrid's and G₀W₀'s have that energy too, so a level just beyond another method's edge (a negative depth) can be inside a free sheet's gap. The screened hybrid's depths can be a few tenths of an eV too large, as its gap is mostly wider than G₀W₀'s and lacks spin–orbit coupling. A substrate or a dielectric would narrow the gap, and make donors and acceptors shallower. A carrier spreads over the cell if its mean weight on the outer half of the atoms is over 60% of that on all. A charge that is only such a carrier isn't counted, and a method that doesn't hold a charge has no value for its levels. A defect that is positive at mid-gap acts as a donor, and one that is negative as an acceptor, while a neutral one may still be a deep trap. There two charges are given where a level lies within 0.1 eV, and a neutral defect's spread carrier counts as given up. The screening length is 2π times the in-plane polarisability. One-electron levels are Kohn–Sham eigenvalues above that method's valence band, aligned by the far atoms with no charge correction. They're among the ten bands on either side of the last filled one, less those that spread over the cell. Without spin or spin–orbit coupling each holds two electrons. HSE06's solid reservoirs have r²SCAN+rVV10's cells, which are scaled to its own minimum unless they hold layers, chains or molecules. In a limit that is rich in one of the host's elements, the monolayer sets the other's, and no further compound is considered. A method in which the monolayer is unstable against its elements has no such limits. Heights count from the bent sheet, and nearest atoms are in Å from the defect's middle, with z along the normal. Moments are Hirshfeld's. A small v is a vacancy.", "notes": ["At the charge +2, r²SCAN+rVV10 didn't hold a further hole at the defect.", "At the charge +1, r²SCAN+rVV10 didn't hold a further hole at the defect.", "In HSE06 the level to the charge -2 lies well inside the conduction band, and isn't listed."], "host_values": {"lattice_constants_Å": {"HSE06": [3.284, 4.583], "r²SCAN+rVV10": [3.288, 4.587], "rev-vdW-DF2": [3.309, 4.541]}, "bonds_in_HSE06_Å": {"P–P": [2.2, 2.23]}, "band_gap_eV": {"HSE06": 1.6, "screened hybrid": 2.15, "r²SCAN+rVV10": 1.03, "rev-vdW-DF2": 0.78, "r²SCAN+rVV10 with spin–orbit coupling": 1.03, "G₀W₀ from r²SCAN, on HSE06's structure": 2.18}, "valence_band_from_the_vacuum_eV": {"HSE06": -5.46, "screened hybrid": -5.76, "r²SCAN+rVV10": -5.2, "rev-vdW-DF2": -5.16, "r²SCAN+rVV10 with spin–orbit coupling": -5.2}, "static_screening_length_in_r²SCAN+rVV10_Å": 32.4}, "formation_energy_when_neutral_eV": {"from fcc Al and black P": {"HSE06": 0.29, "r²SCAN+rVV10": 0.32, "rev-vdW-DF2": 0.16}, "with P from the monolayer itself": {"HSE06": 0.3, "r²SCAN+rVV10": 0.41, "rev-vdW-DF2": 0.26}}, "charge_with_the_Fermi_level_at_mid_gap": {"HSE06": "0", "screened hybrid": "0", "r²SCAN+rVV10": "0", "rev-vdW-DF2": "0"}, "charges_stable_within_the_gap": {"HSE06": [0], "screened hybrid": [0, -1]}, "charge_transition_levels": [{"transition": "(0/-1)", "from_the_vacuum_eV": {"HSE06": -3.76, "screened hybrid": -3.86, "r²SCAN+rVV10": -3.9, "r²SCAN+rVV10 with spin–orbit coupling": -3.9}, "above_the_valence_band_eV": {"HSE06": 1.7, "screened hybrid": 1.9, "r²SCAN+rVV10": 1.29, "r²SCAN+rVV10 with spin–orbit coupling": 1.29}, "below_the_conduction_band_eV": {"HSE06": -0.1, "screened hybrid": 0.25, "r²SCAN+rVV10": -0.26, "r²SCAN+rVV10 with spin–orbit coupling": -0.26}}], "agreement_of_the_methods": "HSE06, r²SCAN+rVV10 and rev-vdW-DF2 agree on the sign of the formation energy from the elements, and span 0.16 eV, or 50% of the largest. HSE06, screened hybrid, r²SCAN+rVV10 and rev-vdW-DF2 agree on its charge at mid-gap. From the vacuum, the 3 functionals' (0/-1) levels span 0.14 eV, or 9% of HSE06's gap.", "states": [{"charge": 0, "method": "HSE06", "net_spin_μB": 0, "structure": "One Al lies 0.35 Å inwards and 0.06 Å sideways from a site of P, with 3 P at 2.33 Å. The sheet bends by 0.5 Å across the cell.", "Bader_charges_e": ["Al +2.00"], "one_electron_levels_in_the_gap_eV": {"HSE06": ["1.54: empty, 83% on P, 17% on Al"], "r²SCAN+rVV10 with spin–orbit coupling": []}, "nearest_atoms": ["Al 0.00 0.00 0.35", "P 1.78 1.36 0.97", "P -1.78 1.37 0.97", "P 0.00 -0.95 -1.77", "P 1.65 2.32 -1.06", "P -1.65 2.32 -1.06", "P 1.63 -2.90 0.50", "P -1.63 -2.90 0.50", "P 3.38 -0.08 0.64", "P -3.38 -0.08 0.64"]}, {"charge": -1, "method": "HSE06", "net_spin_μB": 1, "structure": "One Al lies 0.15 Å inwards and 0.20 Å sideways from a site of P, with 3 P at 2.37 Å. The sheet bends by 0.3 Å across the cell.", "largest_moments_μB": ["Al 0.36", "P 0.08", "P 0.08", "P 0.07"], "Bader_charges_e": ["Al +1.68"], "one_electron_levels_in_the_gap_eV": {"HSE06": ["1.12: up, filled, 68% on P, 32% on Al"], "r²SCAN+rVV10 with spin–orbit coupling": ["0.87: filled"]}, "charge_correction_eV": 0.6, "nearest_atoms": ["Al 0.00 0.00 0.70", "P 1.75 1.56 1.05", "P -1.75 1.56 1.05", "P 0.00 -0.74 -1.54", "P -1.63 -2.78 0.76", "P 1.63 -2.78 0.76", "P 3.36 0.13 0.81", "P -3.36 0.13 0.81", "P -1.66 2.45 -0.98", "P 1.66 2.45 -0.98"]}], "lowest_neutral_shapes_of_the_search": [{"method": "r²SCAN+rVV10, roughly, in the small cell", "above_the_lowest_eV": 0.0, "net_spin_μB": 0, "structure": "One Al lies 0.41 Å inwards and 0.15 Å sideways from a site of P, with 3 P at 2.31 Å. The sheet bends by 0.2 Å across the cell."}, {"method": "r²SCAN+rVV10, roughly, in the small cell", "above_the_lowest_eV": 0.66, "net_spin_μB": 0, "structure": "One P lies 0.69 Å outwards and 0.53 Å sideways from a site of P, with 2 P at 2.23 Å and 1 Al at 2.44 Å. One P lies 0.95 Å inwards and 0.53 Å sideways from a site of P, with 3 P at 2.20 (×2) and 2.23 Å and 1 Al at 2.34 Å. One Al lies 0.81 Å inwards and 0.16 Å sideways from a site of P, with 4 P at 2.32, 2.34 (×2) and 2.44 Å. The sheet bends by 0.2 Å across the cell."}, {"method": "r²SCAN+rVV10, roughly, in the small cell", "above_the_lowest_eV": 0.75, "net_spin_μB": 0, "structure": "One P lies 0.51 Å outwards and 1.22 Å sideways from a site of P, with 2 P at 2.25 and 2.34 Å and 1 Al at 2.32 Å. From it, that site's other neighbours are 1 P at 3.77 Å. One Al lies 0.31 Å inwards and 1.12 Å sideways from a site of P, with 3 P at 2.32 and 2.35 (×2) Å. From it, that site's other neighbours are 1 P at 3.63 Å. Those two sites are 2.21 Å apart, in one plane of atoms. The sheet bends by 0.4 Å across the cell."}], "run_times": ["r²SCAN+rVV10 single point in our DFT code (48 atoms): 12 s on 4 vCPUs (AMD EPYC).", "r²SCAN+rVV10 rough relaxations of the search, up to eight in turn, in our DFT code, 15 runs (48 atoms): 38 to 708 s each on 4 vCPUs (AMD EPYC 9755).", "relaxations with a learned potential, and not DFT (48 atoms): 7 s on one shared H100.", "relaxations with the learned potential PET-MAD, and not DFT (48 atoms): 102 s on 16 vCPUs (AMD EPYC).", "r²SCAN+rVV10 single point in our DFT code, 5 runs (144 atoms): 32 to 121 s each on 16 vCPUs (AMD EPYC, AMD EPYC 9755, Intel Xeon 6975P-C).", "r²SCAN+rVV10 relaxation in our DFT code, 12 runs (144 atoms): 136 to 496 s each on 16 vCPUs (AMD EPYC 9755, Intel Xeon 6975P-C).", "HSE06 single point in our DFT code (144 atoms): 13 s on one H200.", "HSE06 relaxation in our DFT code, 8 runs (144 atoms): 13 to 34 s each on one H100.", "HSE06 search for a lower electronic state in our DFT code, 3 runs (144 atoms): 28 to 33 s each on one H100.", "r²SCAN+rVV10 search for a lower electronic state in our DFT code, 3 runs (144 atoms): 186 to 270 s each on 16 vCPUs (AMD EPYC 9755, Intel Xeon 6975P-C).", "screened hybrid single point in our DFT code (144 atoms): 35 s on one H200.", "screened hybrid single point with a search for a lower electronic state in our DFT code, 3 runs (144 atoms): 37 to 92 s each on one H100.", "rev-vdW-DF2 single point in our DFT code (144 atoms): 20 s on 16 vCPUs (AMD EPYC).", "rev-vdW-DF2 relaxation with a search for a lower electronic state in our DFT code, 3 runs (144 atoms): 135 to 314 s each on 16 vCPUs (AMD EPYC 9755).", "r²SCAN+rVV10 spin–orbit single point in our DFT code (144 atoms): 10 s on one H100.", "r²SCAN+rVV10 spin–orbit single point with a search for a lower electronic state in our DFT code, 3 runs (144 atoms): 15 to 25 s each on one H100."]}